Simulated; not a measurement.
{"formula": "SiC3H9Cl", "space_group": "P2_1/m", "property": "effective masses", "method": {"name": "r²SCAN+rVV10 without spin–orbit coupling or phonons, as the bare bands' conductivity masses, averaged over each edge's carriers at 300 K", "program": "The DFT code and BoltzTraP2 26.3.1"}, "notes": ["A carrier's mass is the harmonic mean over directions.", "The distance to the next band is the least at one k-point, among the states within 0.1 eV of the edge.", "The remaining notes are on the crystal's structure and ground state.", "In a crystal of molecules, the gap in r²SCAN+rVV10 was typically 35 to 45% narrower than by G₀W₀ in our tests."], "caution": "Some of these results are doubtful; see the notes after them.", "structure": {"cell": {"a": 6.113, "b": 7.554, "c": 6.532, "beta": 91.5}, "sites": [["Si", "2e", 0.1778, 0.25, 0.3184], ["C", "2e", 0.2688, 0.25, 0.5915], ["C", "4f", 0.2597, 0.0457, 0.1827], ["H", "2e", 0.4475, 0.25, 0.6032], ["H", "4f", 0.1971, 0.0441, 0.0247], ["H", "4f", 0.2099, 0.1323, 0.6697], ["H", "4f", 0.2005, 0.5726, 0.26], ["H", "4f", 0.4382, 0.0379, 0.1796], ["Cl", "2e", 0.8322, 0.25, 0.3176]], "relaxed_in": "r²SCAN+rVV10", "starting_structure": "a measured one from the Crystallography Open Database"}, "values": {"electron_mass_mₑ": 0.55, "electron_masses_by_direction_mₑ": {"along b": 0.53, "at 18° from [10−1]": 0.55, "at 22° from [101]": 0.57}, "electron_density_of_states_mass_mₑ": 0.54, "effective_density_of_conduction_states_at_300_K_per_cm3": 9.9e+18, "conduction_bottom_at": "Γ", "distance_to_the_next_conduction_band_eV": 0.79, "hole_mass_mₑ": 4.7, "hole_masses_by_direction_mₑ": {"along b": 2.9, "at 17° from the normal to the ab plane": 5.4, "at 17° from a": 8.9}, "hole_density_of_states_mass_mₑ": 8.5, "effective_density_of_valence_states_at_300_K_per_cm3": 6.2e+20, "valence_top_at": "Γ", "distance_to_the_next_valence_band_eV": 0.0}, "ground_state": {"method": "r²SCAN+rVV10", "program": "dft", "energy_above_hull_meV_per_atom": 10, "magnetic_order": "none"}, "notes_on_the_results": {"notes": ["The remaining notes are on the crystal's structure and ground state.", "Its volume ends 8% smaller than in the measured structure from which it began. The calculation leaves out thermal and zero-point expansion."], "on_the_method": {"known_error": "We have no test on crystals of molecules or on bands as narrow as its holes', whose masses depend strongly on the functional, and whose real carriers often hop as small polarons."}}, "run_times": {"this_property": ["r²SCAN+rVV10 single point with band energies, 6 runs (28 atoms, 36 k-points): from 6 s (bands at 14 k-points) to 12 s (bands at 320 k-points) on 16 vCPUs (AMD EPYC), summing to 55 s.", "BoltzTraP2, band interpolation and Boltzmann transport (28 atoms, 5 bands, 592 irreducible k-points): 20 s on 4 vCPUs (AMD EPYC).", "Together these used 16 vCPU-minutes."]}}